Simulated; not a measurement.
{"formula": "LiOH·H2O", "space_group": "C2/m", "property": "infrared spectrum", "method": {"name": "r²SCAN+rVV10, from the harmonic vibrations at Γ and the Born charges, with the response to a field in r²SCAN", "program": "dft", "known_error": "In our tests of r²SCAN on 200 measured infrared and Raman lines of 41 crystals, half of the frequencies were within 1.6% and nine in ten within 7%, soft ones worst, but no intensity was compared with a measurement."}, "notes": ["By symmetry, the optical modes are 9Ag + 9Bg, seen in Raman spectra alone; and 6Au + 9Bu, seen in infrared spectra alone.", "Only a few kinds of bond are examined in naming a mode's motion, so it may also stretch others.", "The lines are at their harmonic, transverse frequencies. Stability away from Γ wasn't calculated. Intensities are areas, averaged over directions and for a mole of the formula as it's written. A relative one has the largest as 100, and is null where symmetry forbids the line. Brackets give the direction of the field that is absorbed. Only the main shares of the kinetic energy are given.", "Harmonic stretches of bonds to H lie several per cent above the real ones.", "The remaining notes are on the crystal's structure and ground state.", "The gap in r²SCAN+rVV10 is typically 20 to 30% too narrow, by our tests."], "caution": "The crystal's structure or ground state is in some doubt; see the notes after the results.", "structure": {"cell": {"a": 7.25, "b": 8.208, "c": 3.127, "beta": 109.18}, "sites": [["Li", "4g", 0, 0.1524, 0], ["O", "4h", 0, 0.2934, 0.5], ["O", "4i", 0.2158, 0, 0.0976], ["H", "4i", 0.2396, 0, 0.8108], ["H", "8j", 0.1127, 0.3686, 0.6457]], "relaxed_in": "r²SCAN+rVV10", "starting_structure": "a measured one from the Crystallography Open Database"}, "values": {"infrared_active_lines": 15, "strongest_line_cm-1": 3001, "its_intensity_km_per_mol": 2477, "total_intensity_km_per_mol": 5674, "highest_polar_longitudinal_frequency_cm-1": 3736, "lines": [{"frequency_cm-1": 81, "symmetry": "Bg", "relative_intensity": null, "raman_active": true, "kinetic_energy": "O 84%"}, {"frequency_cm-1": 123, "symmetry": "Bg", "relative_intensity": null, "raman_active": true, "kinetic_energy": "O 73%, Li 23%", "motion": "shifts H₂O groups"}, {"frequency_cm-1": 149, "symmetry": "Ag", "relative_intensity": null, "raman_active": true, "kinetic_energy": "O 92%", "motion": "shifts OH groups"}, {"frequency_cm-1": 218, "symmetry": "Ag", "relative_intensity": null, "raman_active": true, "kinetic_energy": "O 81%"}, {"frequency_cm-1": 219, "symmetry": "Bu (⊥ b)", "relative_intensity": 0, "raman_active": false, "kinetic_energy": "O 92%"}, {"frequency_cm-1": 269, "symmetry": "Bg", "relative_intensity": null, "raman_active": true, "kinetic_energy": "O 81%", "motion": "shifts H₂O groups"}, {"frequency_cm-1": 343, "symmetry": "Bu (⊥ b)", "relative_intensity": 6, "raman_active": false, "kinetic_energy": "O 91%"}, {"frequency_cm-1": 358, "symmetry": "Au (∥ b)", "relative_intensity": 4, "raman_active": false, "kinetic_energy": "O 88%", "motion": "shifts OH groups"}, {"frequency_cm-1": 406, "symmetry": "Bg", "relative_intensity": null, "raman_active": true, "kinetic_energy": "Li 77%, O 21%"}, {"frequency_cm-1": 410, "symmetry": "Ag", "relative_intensity": null, "raman_active": true, "kinetic_energy": "O 89%", "motion": "shifts OH groups"}, {"frequency_cm-1": 448, "symmetry": "Bg", "relative_intensity": null, "raman_active": true, "kinetic_energy": "Li 71%, O 22%"}, {"frequency_cm-1": 456, "symmetry": "Bu (⊥ b)", "relative_intensity": 4, "raman_active": false, "kinetic_energy": "Li 75%, O 21%"}, {"frequency_cm-1": 474, "symmetry": "Bu (⊥ b)", "relative_intensity": 10, "raman_active": false, "kinetic_energy": "Li 74%, O 17%"}, {"frequency_cm-1": 495, "symmetry": "Au (∥ b)", "relative_intensity": 9, "raman_active": false, "kinetic_energy": "Li 76%, O 20%"}, {"frequency_cm-1": 555, "symmetry": "Ag", "relative_intensity": null, "raman_active": true, "kinetic_energy": "Li 66%, H 19%, O 15%"}, {"frequency_cm-1": 612, "symmetry": "Au (∥ b)", "relative_intensity": 5, "raman_active": false, "kinetic_energy": "H 93%", "motion": "turns OH groups"}, {"frequency_cm-1": 619, "symmetry": "Bg", "relative_intensity": null, "raman_active": true, "kinetic_energy": "H 88%", "motion": "turns OH groups"}, {"frequency_cm-1": 666, "symmetry": "Bu (⊥ b)", "relative_intensity": 6, "raman_active": false, "kinetic_energy": "H 86%", "motion": "turns OH groups"}, {"frequency_cm-1": 696, "symmetry": "Ag", "relative_intensity": null, "raman_active": true, "kinetic_energy": "H 78%, Li 16%", "motion": "turns OH groups"}, {"frequency_cm-1": 871, "symmetry": "Bg", "relative_intensity": null, "raman_active": true, "kinetic_energy": "H 93%", "motion": "turns H₂O groups"}, {"frequency_cm-1": 893, "symmetry": "Bu (⊥ b)", "relative_intensity": 6, "raman_active": false, "kinetic_energy": "H 96%", "motion": "turns H₂O groups"}, {"frequency_cm-1": 994, "symmetry": "Au (∥ b)", "relative_intensity": 0, "raman_active": false, "kinetic_energy": "H 99%", "motion": "turns H₂O groups"}, {"frequency_cm-1": 1003, "symmetry": "Bg", "relative_intensity": null, "raman_active": true, "kinetic_energy": "H 96%", "motion": "turns H₂O groups"}, {"frequency_cm-1": 1057, "symmetry": "Bu (⊥ b)", "relative_intensity": 9, "raman_active": false, "kinetic_energy": "H 95%", "motion": "turns H₂O groups"}, {"frequency_cm-1": 1065, "symmetry": "Ag", "relative_intensity": null, "raman_active": true, "kinetic_energy": "H 96%", "motion": "turns H₂O groups"}, {"frequency_cm-1": 1641, "symmetry": "Au (∥ b)", "relative_intensity": 5, "raman_active": false, "kinetic_energy": "H 94%", "motion": "bends H₂O groups"}, {"frequency_cm-1": 1764, "symmetry": "Ag", "relative_intensity": null, "raman_active": true, "kinetic_energy": "H 95%", "motion": "bends H₂O groups"}, {"frequency_cm-1": 2818, "symmetry": "Bg", "relative_intensity": null, "raman_active": true, "kinetic_energy": "H 91%", "motion": "stretches O–H antisymmetrically"}, {"frequency_cm-1": 2955, "symmetry": "Au (∥ b)", "relative_intensity": 58, "raman_active": false, "kinetic_energy": "H 96%", "motion": "stretches O–H symmetrically"}, {"frequency_cm-1": 3001, "symmetry": "Bu (⊥ b)", "relative_intensity": 100, "raman_active": false, "kinetic_energy": "H 92%", "motion": "stretches O–H antisymmetrically"}, {"frequency_cm-1": 3016, "symmetry": "Ag", "relative_intensity": null, "raman_active": true, "kinetic_energy": "H 96%", "motion": "stretches O–H symmetrically"}, {"frequency_cm-1": 3723, "symmetry": "Ag", "relative_intensity": null, "raman_active": true, "kinetic_energy": "H 94%", "motion": "stretches O–H"}, {"frequency_cm-1": 3723, "symmetry": "Bu (⊥ b)", "relative_intensity": 7, "raman_active": false, "kinetic_energy": "H 94%", "motion": "stretches O–H"}]}, "ground_state": {"method": "r²SCAN+rVV10", "program": "dft", "energy_above_hull_meV_per_atom": 0, "magnetic_order": "none"}, "notes_on_the_results": {"notes": ["The Born charges, as means over directions and each element's atoms, are 0.99 for Li, −1.34 for O and 0.56 for H. A line's dipole needn't follow from the mean Born charges, since their principal values run from −1.72 to −0.96 for O and from 0.27 to 1.41 for H.", "The remaining notes are on the crystal's structure and ground state.", "Learned potentials relaxed some other structures of this formula and put them higher, and DFT didn't calculate them, so one may still be lower."]}, "run_times": {"this_property": ["r²SCAN+rVV10 finite-difference Γ-point phonons with their ground state (12 atoms, 112 k-points): 16 s on 16 vCPUs (AMD EPYC).", "r²SCAN DFPT permittivity and Born charges with their ground state (12 atoms, 112 k-points, further k-points of its own for the field's response): 8 s on 16 vCPUs (AMD EPYC).", "Together these used 6.4 vCPU-minutes."]}}